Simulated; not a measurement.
{"formula": "Ca3La2UP6", "space_group": "C2/m", "property": "relaxed structure and formation energy", "method": {"name": "r²SCAN+rVV10", "program": "dft", "known_error": "On compounds of Pa to Cm in our tests, with or without rVV10, it missed over 50 measured formation enthalpies by 0.07 to 0.08 eV per atom and 147 volumes by 2.2% on average. Its competing phases and elements may have used any of our builds. Put on one zero, their energies agreed within 0.13 meV per atom in nine of ten, but about one magnetic run in fifty ended in another state."}, "notes": ["A learned potential took the relaxation's first steps, and DFT finished it. No distortion of lower symmetry was looked for, except any that an order of spins or orbitals brings, so the crystal may be unstable against one.", "The values with spin–orbit coupling rest on a further run, with no atom moved. All the others leave it out. With Pa to Cm we haven't tested the coupling's effect on the formation energy against measurement, and it can differ much between functionals and between programs.", "The hull is built from a list of measured and predicted phases of these elements, in the same method. Most of those were relaxed by a learned potential and then loosely by DFT, which in a few left the potential's cell as it was.", "In our tests the cohesive energies of Th to Cm missed by up to 1 eV per atom.", "A label such as Ca1 counts that element's sites, in the structure's order.", "Our list of phases has no other structure of this formula, so none was compared.", "Uranium has no stable isotope, so this crystal is radioactive."], "caution": "Some of these results are doubtful; see the notes after them.", "structure": {"cell": {"a": 7.234, "b": 12.512, "c": 7.079, "beta": 110.09}, "sites": [["Ca", "2a", 0, 0, 0], ["Ca", "4g", 0, 0.3302, 0], ["La", "4h", 0, 0.1664, 0.5], ["U", "2d", 0, 0.5, 0.5], ["P", "4i", 0.2739, 0, 0.7311], ["P", "8j", 0.2321, 0.3466, 0.7368]], "relaxed_in": "r²SCAN+rVV10", "before_relaxation": {"source": "a calculated one from the Alexandria database", "space_group": "C2/m", "cell": {"a": 7.255, "b": 12.555, "c": 7.097, "beta": 110.13}, "sites": [["Ca", "2a", 0, 0, 0], ["Ca", "4g", 0, 0.3303, 0], ["La", "4h", 0, 0.1664, 0.5], ["U", "2d", 0, 0.5, 0.5], ["P", "4i", 0.2727, 0, 0.7299], ["P", "8j", 0.2317, 0.3463, 0.735]]}}, "values": {"formation_energy_eV_per_atom": -1.444, "energy_above_hull_meV_per_atom": 51, "cohesive_energy_eV_per_atom": 4.98, "band_gap_eV": 0.71, "gap_is_direct": true, "least_direct_gap_eV": 0.71, "density_g_per_cm3": 4.54, "volume_Å3_per_atom": 25.07, "magnetic_order": "none", "formation_energy_with_spin_orbit_eV_per_atom": -1.461, "band_gap_with_spin_orbit_eV": 0.64, "least_direct_gap_with_spin_orbit_eV": 0.65, "dimensions_of_bonding": 3, "is_polar": false, "nearest_neighbours_Å": {"U–P": 2.68, "Ca–P": 2.9, "La–P": 2.95}, "neighbours": {"Ca1": "6 P (4 at 2.90 and 2 at 3.18 Å) [CaP₆ octahedron, angles 83 to 97°]", "Ca2": "6 P (2 at 2.91, 2 at 2.95 and 2 at 3.10 Å) [CaP₆ octahedron, angles 81 to 93°]", "La": "6 P (2 at 2.95, 2 at 2.96 and 2 at 2.97 Å) [LaP₆ octahedron, angles 80 to 95°]", "U": "6 P (2 at 2.68 and 4 at 2.72 Å) [UP₆ octahedron]", "P1": "1 U at 2.68 Å, 3 Ca (2 at 2.95 and 1 at 3.18 Å) and 2 La at 2.95 Å", "P2": "1 U at 2.72 Å, 3 Ca (1 at 2.90, 1 at 2.91 and 1 at 3.10 Å) and 2 La at 2.96 and 2.97 Å"}, "lowest_mixture_of_other_formulas": [{"formula": "Ca2UP3", "space_group": "C2/m", "share_of_atoms": 0.5, "formation_energy_eV_per_atom": -1.348, "structure_is_from": "Alexandria"}, {"formula": "LaP", "space_group": "Fm-3m", "share_of_atoms": 0.333, "formation_energy_eV_per_atom": -1.819, "structure_is_from": "the Materials Project"}, {"formula": "CaP", "space_group": "P-62m", "share_of_atoms": 0.167, "formation_energy_eV_per_atom": -1.288, "structure_is_from": "the Materials Project"}], "energy_above_that_mixture_meV_per_atom": 51}, "notes_on_the_results": {"notes": ["Through its 6 P, each Ca shares edges with 6 Ca, 4 La and 2 U, and corners with 4 La and 2 U. Through its 6 P, La shares edges with 6 Ca, 3 La and 3 U, and corners with 6 Ca. Through its 6 P, U shares edges with 6 Ca and 6 La, and corners with 6 Ca.", "The formation energy is relative to fcc Ca, double hcp La, α-U and black P (measured enthalpies usually start from red P or else from white P, which lies higher).", "No moments survive from a start with parallel spins.", "The band gap is direct, at the zone-boundary point k = (0, 1, 0.5). Here k is in the reciprocal axes of the conventional cell.", "Spin–orbit coupling changes the gap by at most a third, and on average narrows the direct gaps by under a third of the least one, so the bands are taken not to be inverted by it.", "At its size, the gap in r²SCAN+rVV10 is typically 20 to 40% too narrow, by our tests, and can be under half the real one."]}, "run_times": {"relaxation_and_ground_state": ["The learned potential PET-OMat, first guess at the structure, which DFT may not use (12 atoms): 11 s on 4 vCPUs (AMD EPYC).", "r²SCAN+rVV10 single point, 2 runs (12 atoms, 36 k-points): 17 s and 32 s (spin-polarised) on 4 vCPUs (Intel Xeon).", "r²SCAN+rVV10 single point, 2 runs (12 atoms): 12 s (192 k-points) and 12 s (150 k-points) on 16 vCPUs (Intel Xeon).", "r²SCAN+rVV10 relaxation (12 atoms, 4×4×4 k-mesh, 5 steps): 72 s on 16 vCPUs (Intel Xeon).", "r²SCAN+rVV10 single point with band energies, 3 runs (12 atoms, 100 k-points): from 11 s (bands at 30 k-points) to 17 s (bands at 34 k-points) on 16 vCPUs (Intel Xeon), summing to 43 s.", "r²SCAN+rVV10+SOC single point with band energies, 2 runs (12 atoms, 36 k-points): 12 s (with a search for the band edges over many further k-points) and 38 s (bands at 10 k-points) on 16 vCPUs.", "Together these used 54 vCPU-minutes."]}}